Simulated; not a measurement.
{"formula": "La3HfBi5", "space_group": "P6_3/mcm", "property": "dilute substitutional solute", "of": {"solute": "Sn"}, "method": {"name": "r²SCAN+rVV10 supercell, relaxed in a fixed cell and corrected for its strain", "program": "dft", "known_error": "In pure non-magnetic metals, plain r²SCAN missed 22 measured heats of solution by 0.13 eV on average and up to 0.5, 32 changes of volume by 0.6 Å³ and up to 3.8, with transition metals' the worst, and 18 bindings with a vacancy by 0.07 eV and up to 0.2, and all three heats at saturation were 0.3 to 0.7 eV too high; no compound was checked."}, "notes": ["One atom of Sn took the place of one of Bi or La or Hf in a supercell of 54 atoms that repeats every 9.8 Å, and the atoms were relaxed in the fixed cell. Each of four unlike sites was calculated.", "An element's sites are numbered in the order in which the structure lists them.", "The values leave out spin–orbit coupling."], "values": {"replaces": "Bi", "site": ["Bi", "6g", 0.7416, 0, 0.25], "heat_of_solution_from_its_element_eV": -0.12, "chemical_potential_of_the_replaced_atom_for_that_heat_from_its_element_eV": -0.48, "heat_of_solution_at_saturation_eV": 0.31, "change_of_volume_Å3_per_solute_atom": -2.3}, "structure": {"cell": {"a": 9.812, "c": 6.507}, "sites": [["La", "6g", 0.3811, 0, 0.25], ["Hf", "2b", 0, 0, 0], ["Bi", "4d", "1/3", "2/3", 0], ["Bi", "6g", 0.7416, 0, 0.25]], "relaxed_in": "r²SCAN+rVV10", "starting_structure": "a measured one from the Crystallography Open Database"}, "ground_state": {"method": "r²SCAN+rVV10", "program": "dft", "energy_above_hull_meV_per_atom": 0, "magnetic_order": "none"}, "notes_on_the_results": {"notes": ["Its heat of solution on Bi2 is −0.12 eV, counted from grey Sn (space group Fd-3m), so dissolving it gives off heat. That is for the growth of the host that favours the solute most, with a chemical potential, counted from the element at 0 K, of −0.48 eV for Bi, in equilibrium with solid LaBi from the Materials Project and solid Hf₂Bi from the Materials Project. The heat would be 0.03 eV on Bi1, 0.74 eV on La and 1.18 eV on Hf, in the growth that favours each. So those differences needn't be site preferences. The Sn prefers the site of Bi2 to that of La by 1.50 eV where the host is grown poorest in Bi, the site of Bi2 to that of La by 0.38 eV where it is poorest in La, and the site of Bi2 to that of La by 0.63 eV where it is poorest in Hf. At saturation the heat on Bi2 is 0.31 eV, with chemical potentials, counted from the elements at 0 K, of 0.00 eV for Sn and −0.06 eV for Bi, in equilibrium with solid LaBi from the Materials Project and solid HfSn₂ from the Materials Project. The higher the heat at saturation, the less dissolves. r²SCAN+rVV10 puts grey tin about 0.1 eV too low beside the metal, which raises a heat that is counted from it.", "With the Sn on Bi2, relaxing moves the nearest atoms: 2 Hf by 0.02 Å inwards; 5 La by 0.03 Å inwards on average. The Sn ends 0.04 Å off the site, and as nearest neighbours has 2 Hf at 2.96 Å and 5 La at 3.27 to 3.53 Å. By the cell's stress and the host's bulk modulus, each atom of Sn would shrink the crystal by 2.3 Å³, or 8% of a mean atom's volume. This state has no moments, and no run started with one on the solute.", "On Bi1 the Sn would change the volume by −3.0 Å³, and has 2 Bi at 3.21 Å and 6 La at 3.43 Å. On La it would change the volume by +0.0 Å³, and has 9 Bi at 3.16 to 3.69 Å. On Hf it would change the volume by +8.3 Å³, and has 2 Hf at 3.12 Å and 6 Bi at 3.15 Å.", "No site between the atoms was calculated. Each cell was relaxed again after the Sn had been pushed 0.3 Å off its place, so that no symmetry could hold it. That gained no more than 0.02 eV. A lower form may still have been missed. Zero-point motion and the entropy of vibrations are left out."]}, "run_times": {"this_property": ["Choice of a supercell: 2 s on 16 vCPUs (AMD EPYC).", "r²SCAN+rVV10 single point (18 atoms, 324 k-points): 46 s on 4 vCPUs (AMD EPYC 9R45).", "r²SCAN+rVV10 single point, 6 runs: from 21 s (18 atoms, 324 k-points) to 3.4 min (54 atoms, 108 k-points) on 16 vCPUs (AMD EPYC), summing to 10 min.", "r²SCAN+rVV10 relaxation in a fixed cell, 12 runs (54 atoms, 18 k-points): from 40 s (4 steps) to 3.6 min (8 steps) on 16 vCPUs, summing to 20 min.", "Together these used 8.1 vCPU-hours.", "Its runs, timed or not, include those on the perfect crystal, but not any shared ones behind its elements' energies and its competing phases."]}}